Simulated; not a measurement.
{"formula": "Ho3AlC", "space_group": "Pm-3m", "property": "orbital make-up of the electronic states", "method": {"name": "r²SCAN, with Löwdin's projections of the states", "program": "our DFT code", "known_error": "In our tests on 61 crystals, our DFT code and VASP agreed within 0.05 eV on a centre and 1 point on a share nine times in ten, but another choice of orbitals often changes a share by 10 to 60% of itself, and typically moves a centre by 0.1 eV, or by 0.3 for an early metal's d and 0.7 for a metal's p."}, "notes": ["Our DFT code projects the states on free atoms' orbitals, made orthogonal by Löwdin's method, and our own script averages over energy, so counts and shares are approximate.", "A shell's centre is the mean energy of the middle 80% of its filled states, over all its element's atoms, and its marks are the means around their 10% and 90% points. Its count includes its share of the bonds, so a formally empty shell has one too.", "Energies are from the Fermi level, and states are counted down to −17 eV. A shell may have gaps between its marks, so its centre is a mean and needn't be a level. Weight in a distant band can pull a mark far out, and the centre too.", "Densities of states are of both spins, and are converged to about 5%, except beside narrow peaks and in dips. Those at the Fermi level are averaged over about 0.1 eV, so beside a steep edge they take in its tail.", "The rest of the states lies in shells that aren't named, such as most elements' outer s, or in no orbital, as between the atoms. Most metals' empty p shells aren't projected on, so their neighbours' counts and shares take in part of that weight.", "The d shell of Ho is wide enough to take in part of the neighbours' states, so its weight in the filled states and at the Fermi level can be too high.", "The remaining notes are on the crystal's structure and ground state.", "Ho is calculated as trivalent, with its 4f electrons held in the core, so their moment and levels are left out. Its PAW file is pslibrary's, regenerated with an added f projector that was set by agreement with VASP."], "caution": "The crystal's structure or ground state is in some doubt; see the notes after the results.", "structure": {"cell": {"a": 4.839}, "sites": [["Ho", "3c", 0, 0.5, 0.5], ["Al", "1a", 0, 0, 0], ["C", "1b", 0.5, 0.5, 0.5]], "relaxed_in": "r²SCAN", "starting_structure": "a calculated one from the Materials Project"}, "values": {"filled_shells": {"Ho 5d": {"electrons_per_atom": 1.9, "centre_eV": -1.78, "lower_mark_eV": null, "upper_mark_eV": -0.4}, "Al 3p": {"electrons_per_atom": 2.6, "centre_eV": -1.04, "lower_mark_eV": -2.8, "upper_mark_eV": -0.4}, "C 2p": {"electrons_per_atom": 3.3, "centre_eV": -1.9, "lower_mark_eV": -3.3, "upper_mark_eV": -0.8}}, "states_at_the_fermi_level_per_eV_per_atom": 0.1, "mean_states_per_eV_per_atom_in_ranges_from_the_fermi_level": {"−1.5 to 0 eV": 0.94, "−0.3 to 0 eV": null, "0 to 0.3 eV": 0.15, "0 to 1.5 eV": 0.32}, "shares_at_the_fermi_level_percent": {"Ho 5d": 76, "Al 3p": 16, "C 2p": 5, "the rest": 3}, "states_at_the_fermi_level_per_eV_per_atom_of_its_element": {"Ho 5d": 0.13, "Al 3p": 0.08, "C 2p": 0.025}}, "ground_state": {"method": "r²SCAN", "program": "our DFT code", "energy_above_hull_meV_per_atom": 0, "magnetic_order_without_4f_moments": "none"}, "notes_on_the_results": {"notes": ["Part of Ho 5d lies far down, among the s bands, which pull its lower mark down to −6.1 eV, so that isn't given as a value.", "No value is given for the mean density of states from −0.3 to 0 eV, since the k-mesh may be too coarse for it.", "Within 1.5 eV of the Fermi level the density of states, per eV and atom and averaged over about 0.1 eV, is highest (1.77) at −0.50 eV. It stays above half of that from −1.33 to −0.38 eV. Within 1.5 eV of the Fermi level it is lowest (0.085) at −0.05 eV.", "The remaining notes are on the crystal's structure and ground state.", "The ground state's bands, in r²SCAN, touch or overlap only slightly, and that functional can close a real gap.", "In r²SCAN the crystal came out without moments, but a metal with much Ho can have a lower state with weak 5d moments, as the element has. Its formation energy, and any height above the hull, would then be slightly too high."]}, "run_times": {"this_property": ["Our DFT code, r²SCAN single point with density of states (5 atoms, 8×8×8 k-mesh, 14×14×14 k-mesh for the density of states): 9 s on 4 vCPUs (AMD EPYC)."]}}